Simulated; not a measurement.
{"formula": "LiTa2H6", "space_group": "C2/m", "property": "optical response and colour of a metal", "method": {"name": "r²SCAN", "program": "dft", "known_error": "In our tests on 21 metals, its reflectance near 633 nm missed the measured one by 4 percentage points in the median, but by 19 to 28 in copper, TiN and AuAl₂, and in an earlier test by 38 in VN."}, "notes": ["The spectrum is that of independent particles, without local fields or spin–orbit coupling. The free electrons' damping isn't calculated, but taken as 0.1 eV. The transitions between bands are smeared by 0.1 eV, and their lifetimes, which would smooth peaks and dips, are left out.", "A reflectance is a flat surface's at normal incidence, and the colour is that of its mirror reflection in daylight. They and ε are means over polarisations. The film is free-standing and has that mean ε, and the sunlight is AM1.5G. The sphere is far smaller than the wavelength, and a value for a range is a mean over photon energy.", "The lowest plasmon is taken as the first energy at which ε₁ rises through zero with an ε₂ under 2, or under 5 if that zero is sharp. The strongest peak of energy loss can lie far higher. Over 8 eV ε₁ often grazes zero, so the plasmon can be many eV wide, and another zero could have counted. Its energy hasn't been tested against measurement."], "values": {"unscreened_plasma_energy_of_free_electrons_eV": 4.49, "least_unscreened_plasma_energy_over_polarisations_eV": 0.54, "polarisation_of_plasmon_and_onset": "in the direction in which the crystal conducts best", "lowest_plasmon_eV": 20.93, "interband_onset_eV": null, "reflectance_percent": {"450 nm": 40, "550 nm": 48, "633 nm": 45, "650 nm": 45}, "permittivity_at_633_nm": {"ε1": 8.2, "ε2": 13}, "interband_ε2": {"0.5 eV": 12, "0.75 eV": 9.4, "1 eV": 5.3, "1.25 eV": 3.8, "1.5 eV": 9.2, "2 eV": 14, "3 eV": 6.2, "5 eV": 5.1}, "colour_CIELAB": {"L*": 74, "a*": -5, "b*": 9, "C*": 10}, "sunlight_absorbed_by_an_opaque_piece_percent": 52, "daylight_through_a_10_nm_film_percent": 30, "width_of_hyperbolic_range_eV": 0.96, "absorption_of_a_small_sphere_in_water_um2_per_um3": {"400 to 700 nm": 19, "700 to 1350 nm": 7.1}, "mean_interband_ε2_from_800_to_2500_nm": 7.5}, "structure": {"cell": {"a": 5.513, "b": 3.09, "c": 8.28, "beta": 102.97}, "sites": [["Li", "2a", 0, 0, 0], ["Ta", "4i", 0.2213, 0, 0.668], ["H", "4i", 0.1372, 0, 0.4191], ["H", "4i", 0.2971, 0, 0.8944], ["H", "4i", 0.4209, 0, 0.2479]], "relaxed_in": "r²SCAN", "starting_structure": "a calculated one from the Alexandria database"}, "ground_state": {"method": "r²SCAN", "program": "dft", "energy_above_hull_meV_per_atom": 0, "magnetic_order": "none"}, "notes_on_the_results": {"notes": ["The free electrons' plasma energy is 4.49 eV (5.6 along b, 5.3 along a and 0.5 perpendicular to the ab plane). The plasmon is given for light polarised in the direction in which the crystal conducts best. That polarisation's ε₁ first rises through zero at 1.34 eV, but with an ε₂ of 6.8 that is too damped to count as a plasmon. The lowest zero that is sharp, or has little loss, is the plasmon at 20.93 eV.", "Up to 8 eV, the mean ε₂ of the transitions between bands has local peaks of 13 at 0.6 eV, 17 at 2.2 eV and 9.6 at 4.0 eV. For light polarised in the direction in which the crystal conducts best, the ε₂ of the transitions between bands is already over 1 at 0.3 eV, the lowest energy that is looked at, so no onset is given. A clear window, in which it stays under 1 just above the plasmon, is looked for only where the plasmon lies under 5 eV.", "At 633 nm, depending on the polarisation, the reflectance runs from 44 to 47%, a contrast of 3 points.", "Between 0.5 and 5 eV, a small sphere of it in water absorbs with its most prominent peak at 1.27 eV, where its cross-section for each volume is 14 μm² per μm³ and ε is −4.3 + 5.1i for the polarisation that absorbs most. By 5 eV that cross-section has risen further, to 60. The sphere's plasmon needs ε₁ near −3.5 and a small ε₂.", "From 0.3 eV, the lowest energy that is looked at, to 1.26 eV the crystal is hyperbolic: ε₁ is negative for one polarisation and positive for another, and in both larger in size than ε₂. The loss matters least at 0.39 eV, where ε is −153 + 53i along a and 11 + 1.0i perpendicular to the ab plane. Its upper end is set by the negative ε₁, and just beyond it ε is −4.3 + 5.1i along b."]}, "run_times": {"this_property": ["r²SCAN single point with independent-particle optics (9 atoms, 960 k-points, 56 bands, k·p interpolation between the k-points): 68 s on 4 vCPUs (Intel Xeon)."]}}